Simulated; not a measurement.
{"formula": "Th2N2Te", "space_group": "I4/mmm", "property": "elastic stiffness", "method": {"name": "r²SCAN, from the stresses under strains of about 1% with the atoms relaxed, at 0 K", "program": "dft", "known_error": "In our tests of r²SCAN on semiconductors and insulators without moments, the bulk modulus was typically 6% from the measured one (167 crystals), and the shear modulus 4%, mostly too high (57)."}, "notes": ["The constants are the independent ones, in Voigt's notation, with x along a and y in the plane of a and b.", "The first three moduli are a polycrystal's, as Hill's means of Reuss's and Voigt's bounds, and they give the sound speeds and the Debye temperature. The hydrostatic bulk modulus is a single crystal's, in the limit of zero pressure. The minimum conductivity is Cahill's estimate of what vibrations alone would carry in the same solid fully disordered, at high temperature, and isn't the crystal's.", "An elastically stable crystal can still have unstable vibrations.", "The values leave out spin–orbit coupling.", "The remaining notes are on the crystal's structure and ground state.", "The gap in r²SCAN is typically 20 to 30% too narrow, by our tests.", "With spin–orbit coupling a gap in r²SCAN is usually too narrow, so it needn't be nearer the real one than the gap without."], "caution": "Some of these results are doubtful; see the notes after them.", "values": {"bulk_modulus_GPa": 84.3, "shear_modulus_GPa": 41.3, "young_modulus_GPa": 106, "poisson_ratio": 0.29, "elastically_stable": true, "elastic_constants_GPa": {"C11": 199, "C12": 54.5, "C13": 41.4, "C33": 115, "C44": 18.8, "C66": 85.8}, "density_g_per_cm3": 9.28, "hydrostatic_bulk_modulus_GPa": 81.0, "bulk_modulus_bounds_GPa": [81.0, 87.6], "shear_modulus_bounds_GPa": [32.8, 49.8], "universal_anisotropy_index": 2.7, "bulk_over_shear_modulus": 2.04, "young_moduli_along_x_y_z_GPa": [176, 176, 102], "linear_compressibilities_along_x_y_z_per_TPa": [2.86, 2.86, 6.61], "longitudinal_sound_speed_km_per_s": 3.88, "transverse_sound_speed_km_per_s": 2.11, "mean_sound_speed_km_per_s": 2.35, "debye_temperature_K": 249, "minimum_lattice_thermal_conductivity_W_per_m_K": 0.57}, "measured": ["Measured: density 9.44 g/cm³ ((Na0.25Bi0.75)2O2Cl type, X-ray density)."], "structure": {"cell": {"a": 4.103, "c": 13.177}, "sites": [["Th", "4e", 0, 0, 0.3364], ["N", "4d", 0, 0.5, 0.25], ["Te", "2a", 0, 0, 0]], "relaxed_in": "r²SCAN", "starting_structure": "a measured one from the Crystallography Open Database"}, "ground_state": {"method": "r²SCAN", "program": "dft", "energy_above_hull_meV_per_atom": 0, "magnetic_order": "none"}, "notes_on_the_results": {"notes": ["The crystal is so anisotropic that its polycrystal's shear modulus, and what follows from that, is only a rough guide."]}, "run_times": {"this_property": ["r²SCAN relaxation in a fixed cell for the elastic constants, 5 runs (5 atoms, 147 k-points): from 6 s (1 step) to 19 s (4 steps) on 4 vCPUs (Intel Xeon), summing to 58 s."]}}